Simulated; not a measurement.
{"series": "Crystals of M2(C8H20N2Si)4 (C8H20N2Si is CC(C)[N-][Si](C)(C)[N-]C(C)C)", "what_changes": "the metal M, or the crystal's form", "about": "These values are gathered from the members' own records, and the series may have further members that aren't given here. A pair of members is compared in the methods that have both. The methods disagree on it if two put it in opposite orders, each by more than any stated margin, and it's otherwise too close to tell if one is within that margin. Signs are counted likewise. A percentage is null where the mean size is within the margin. Agreement between methods doesn't show that they're right.", "quantities": [{"quantity": "the static energy of sublimation, in kJ/mol", "methods_and_checks": ["Plane-wave PAW DFT in VASP 6.6.1, at 520 eV, without spin–orbit coupling. rev-vdW-DF2 relaxed the crystal, with its cell and in its starting symmetry unless a mode at Γ proved clearly unstable, and the free molecule. r²SCAN-D4, r²SCAN+rVV10 and, in all but the dearest crystals, PBE0-D4 are single points on those structures. The compound is taken to stay this crystal and to evaporate whole: melting, other crystal forms, the loss of a ligand and decomposition weren't calculated, so a value doesn't show that it can be sublimed. In a check against measurements, rev-vdW-DF2 met our marks for enthalpies and temperatures, but missed our mark for changes between like compounds. They're mostly halides, carbonyls, cyclopentadienyls and β-diketonates, with no amide or alkoxide. Some vibrations, single points and gases' shapes were redone after its first scores. On 69 measured crystals the enthalpy's mean error was 13% in rev-vdW-DF2, 13% in r²SCAN-D4, 19% in r²SCAN+rVV10 and 11% in PBE0-D4, with biases of +8%, +3%, +17% and +3%. Part of that is the measurements', as two of one compound differ by 13% on average, in the 39 that have several. In rev-vdW-DF2 the change between 92 like pairs was off by 14 kJ/mol (81% of its mean size), with the right sign in 40 of the 53 changes of 10 kJ/mol or more. On 29, the kelvins at which a measured pressure is reached were off by 8%, 12%, 8% and 12%, in that order of methods, and the pressures by a mean 1.0, 1.6, 1.0 and 1.7 powers of ten. For the 16 metal-organics, hypothetical packings included, log10 of the calculated pressure over the measured one averaged +1.2, +1.9, +0.1 and +2.4, and 9 M(acac)3's entropies of sublimation were 12 to 20% too high, which r²SCAN+rVV10's high enthalpies offset. Hypothetical packings were off by 24% in 25 enthalpies and 15% in 6 temperatures, in rev-vdW-DF2. The worst temperature, ZrBr4's, was off by -44%."], "members": [{"member": "Zr2(C8H20N2Si)4 in P2_1/c, COD 7012648", "rev-vdW-DF2": 189.9, "r²SCAN-D4": 160.2, "r²SCAN+rVV10": 194.9}, {"member": "Hf2(C8H20N2Si)4 in P2_1/c, hypothetical, packed as its analogue in COD 7012648", "rev-vdW-DF2": 193.2, "r²SCAN-D4": 163.7, "r²SCAN+rVV10": 199.0}], "agreement": {"margin": 2.0, "all methods": {"on_each_member's_sign": {"agree": 2, "disagree": 0}, "on_each_pair's_order": {"agree": 1, "disagree": 0}}, "r²SCAN-D4 against rev-vdW-DF2": {"on_each_member's_sign": {"agree": 2, "disagree": 0}, "on_each_pair's_order": {"agree": 1, "disagree": 0}, "mean_difference": -29.6, "mean_absolute_difference_as_percent_of_the_mean_size": 15.5, "mean_absolute_difference_in_changes_between_members_as_percent_of_their_mean_size": 6.1}, "r²SCAN+rVV10 against rev-vdW-DF2": {"on_each_member's_sign": {"agree": 2, "disagree": 0}, "on_each_pair's_order": {"agree": 1, "disagree": 0}, "mean_difference": 5.4, "mean_absolute_difference_as_percent_of_the_mean_size": 2.8, "mean_absolute_difference_in_changes_between_members_as_percent_of_their_mean_size": 24.2}}}]}